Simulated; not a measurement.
{"formula": "Cs2CuBrCl6", "space_group": "I4/mmm", "property": "effective masses", "method": {"name": "r²SCAN+rVV10 without spin–orbit coupling or phonons, as the bare bands' conductivity masses, averaged over each edge's carriers at 300 K", "program": "The DFT code and BoltzTraP2 26.3.1"}, "notes": ["A carrier's mass is the harmonic mean over directions.", "The distance to the next band is the least at one k-point, among the states within 0.1 eV of the edge.", "Values are capped at 50 mₑ. A heavier mass is only rough, and the interpolation's noise can make it far too light.", "Coordinates of k are in the reciprocal axes of the conventional cell.", "The remaining notes are on the crystal's structure and ground state.", "r²SCAN+rVV10 puts Cu's and Ag's filled d levels too high, so such a compound's gap is typically 1 to 2 eV too narrow, and can close."], "caution": "Some of these results are doubtful; see the notes after them.", "structure": {"cell": {"a": 7.488, "c": 10.471}, "sites": [["Cs", "4d", 0, 0.5, 0.25], ["Cu", "2a", 0, 0, 0], ["Br", "2b", 0, 0, 0.5], ["Cl", "4e", 0, 0, 0.2722], ["Cl", "8h", 0.2067, 0.2067, 0]], "relaxed_in": "r²SCAN+rVV10", "starting_structure": "a calculated one from the Alexandria database"}, "values": {"electron_mass_mₑ": 0.41, "electron_masses_by_direction_mₑ": {"in the ab plane": 0.27, "along c": "over 50"}, "electron_density_of_states_mass_mₑ": 1.7, "effective_density_of_conduction_states_at_300_K_per_cm3": 5.5e+19, "conduction_bottom_at": "zone-boundary point k = (0.5, 0.5, 0)", "distance_to_the_next_conduction_band_eV": 1.72, "hole_mass_mₑ": 1.0, "hole_masses_by_direction_mₑ": {"in the ab plane": 0.7, "along c": 7.1}, "hole_density_of_states_mass_mₑ": 6.9, "effective_density_of_valence_states_at_300_K_per_cm3": 4.5e+20, "valence_top_at": "near k = (0.5, 0.5, 0.4)", "distance_to_the_next_valence_band_eV": 0.0}, "ground_state": {"method": "r²SCAN+rVV10", "program": "dft", "energy_above_hull_meV_per_atom": 0, "magnetic_order": "none"}, "notes_on_the_results": {"notes": ["The conduction band comes within 0.02 eV of its bottom at a point near k = (0.5, 0.5, 0.4) too.", "Electrons, whose edge lies at the zone-boundary point k = (0.5, 0.5, 0): 0.27 mₑ in the ab plane and 2300 along c, with a harmonic mean of 0.41. Their band comes within 0.02 eV of that edge at a point near k = (0.5, 0.5, 0.4), where the gap counts as direct. Their density-of-states mass, with all bands and valleys, is 1.68 mₑ. At the edge's own wavevector, the next band lies 1.92 eV higher. Among the states within 0.1 eV of the edge, that vertical distance falls to about 1.72 eV.", "The gap of these bands, 0.74 eV, is well under HSE06's with spin–orbit coupling, 1.29, so a light band's mass is probably too light."], "on_the_method": {"known_error": "These bands' gap is far from HSE06's, which our tests don't cover, and a light band's mass can then be off by a factor of two or more."}}, "run_times": {"this_property": ["r²SCAN+rVV10 single point with band energies, 2 runs (10 atoms, 75 k-points): 6 s (bands at 2 k-points) and 12 s (bands at 27 k-points) on 4 vCPUs (Intel Xeon).", "r²SCAN+rVV10 single point with band energies, 5 runs (10 atoms, 75 k-points): from 13 s (bands at 159 k-points) to 35 s (bands at 252 k-points) on 16 vCPUs (Intel Xeon), summing to 1.8 min.", "BoltzTraP2, band interpolation and Boltzmann transport (10 atoms, 4 bands, 648 irreducible k-points): 11 s on 4 vCPUs (AMD EPYC).", "Together these used 30 vCPU-minutes."]}}